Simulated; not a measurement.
{"material": "amorphous SiO₂/largely crystalline HfO₂ with an oxide layer of 50% Li and 50% Sr", "family": "dipole layers between amorphous silica and largely crystalline hafnia", "design": {"dopant": "Sr", "codopant": "Li", "share": 50}, "added_cations_1e14_per_cm2": {"Li": 3.63, "Sr": 3.63}, "method": "Learned potentials made this structure. NEP89 quenched the two films, and PET-MAD relaxed them, and then, with every mass set to 25 u, melted the middle of the stack at 5000 K, held it at 3200 K for 4.5 ps, cooled it to 1400 K in 9 ps and then to 100 K, and relaxed it. r²SCAN at 500 eV (PAW, Γ point, dipole correction) then relaxed it for up to 12 steps, towards 0.12 eV/Å. Atoms tagged 0 stayed where the potentials put them, and those tagged 2 moved as one body. The undoped stacks' and crystalline oxides' values were calculated beforehand in the DFT code, with the same PAW files. A threshold shift is the vacuum step of a blank, which is the same stack with a layer of HfO₂, less this stack's.", "check_against_measurements": "This method missed its check: for six elements, differences between mean shifts were 0.32 V off, where 0.25 was allowed and predicting no change gives 0.44. That supports a large change's direction, and not its size. The other quantities are unchecked. No measured shift was compared for Li. Measured with Sr alone, in other stacks: the most negative of five caps of unknown dose (Kirsch et al., Applied Physics Letters, 2008), whose shifts were 0.25 to 0.6 V in size (Sivasubramani et al., VLSI Symposium 2007).", "limits": "There is no silicon channel, gate metal or fixed charge, and the layer was put at the interface by hand. The potentials have no explicit long-range electrostatics. PET-MAD's energies favour large dipoles more than r²SCAN's do, so it probably exaggerates differences between layers. The slab's free faces can set its gap. The melt's height is fixed by an assumed volume for each oxide, which the added thickness mostly repeats.", "note": "This is one small glass. Its step scatters from glass to glass by 0.6 to 1.2 V, depending on the layer, so only the mean of many is a prediction. A state's shares are as the DFT code divides it among the atoms, and another division would give other shares.", "zero_of_the_shifts": "The blank only adds HfO₂ to HfO₂, which should shift nothing, yet its vacuum step lies 0.26 ± 0.05 V from that of the stack with no layer, for an unknown cause. So the zero of these shifts is unsure by about that much, and those from the blank were mostly more negative than the measured ones.", "threshold_shift_of_all_cells_V": {"mean": -0.884, "standard_error": 0.082, "cells": 128, "mean_from_the_stack_with_no_layer": -0.619}, "r2SCAN": {"vacuum_step_hafnia_less_silica_eV": -0.284, "slab_gap_eV": 4.043, "highest_filled_state_shares": {"O": 0.95, "Si": 0.03, "Hf": 0.01, "Sr": 0.01, "Li": 0.0}, "lowest_empty_state_shares": {"O": 0.51, "Si": 0.02, "Hf": 0.42, "Sr": 0.04, "Li": 0.01}, "threshold_shift_V": -1.131, "largest_force_left_eV_per_angstrom": 0.108, "dopants": {"Li": {"effective_coordination_number": 3.53, "oxygen_bond_angstrom": 2.024, "share_of_its_oxygens_on_Si": 0.75, "share_of_its_oxygens_on_Hf": 0.31}, "Sr": {"effective_coordination_number": 4.75, "oxygen_bond_angstrom": 2.513, "share_of_its_oxygens_on_Si": 0.58, "share_of_its_oxygens_on_Hf": 0.42}}, "Si_O_Si_bridges": 43, "oxygens_on_one_Si": 11, "O_O_bonds": 0}, "structure_from_the_learned_potentials": {"cell_angstrom": [10.5, 10.5, 28.0], "elements": "O O O O O Si Si O Si Si Si O Si Si O O O Si O Si Si O O Si Si Si O O O O O Si O O O O O O O O Si O O O Si O O O O O O O O Si O O O Si Si O Si Si Si O Si O Si O O O O O Hf O O O Hf O Hf O O O O O O O Hf O O O Hf Hf O O O O Hf O O O O O O Hf Hf O Hf O Hf O O Hf O O Hf Hf O O Hf O Hf O Hf O Hf O Hf O O Hf O Hf O O Hf O O O O O O O Hf Hf O Sr Li O O O O Li O Sr Li Li Sr Sr", "tags": "10101100000011110010110100110001001100111010000101011100101101001011011021122222121211221221222121211111111222211122211221121112221212122121121111111111111111", "positions_angstrom": [[0.799, 9.176, 11.53], [6.463, 9.793, 5.108], [7.411, 4.908, 12.166], [7.145, 3.904, 5.488], [4.885, 6.039, 12.065], [9.339, 0.832, 8.897], [5.062, 9.721, 5.946], [4.737, 3.018, 6.032], [2.286, 0.317, 6.025], [1.471, 7.931, 7.294], [6.609, 5.971, 8.381], [3.157, 4.156, 7.762], [0.981, 5.204, 13.812], [8.617, 4.408, 13.175], [1.295, 8.256, 8.92], [2.16, 5.989, 12.848], [5.326, 6.929, 8.006], [5.747, 4.28, 6.223], [9.292, 4.967, 10.022], [3.699, 2.698, 7.221], [1.377, 9.561, 10.041], [4.092, 0.95, 10.997], [3.79, 0.089, 5.389], [3.763, 6.196, 13.287], [8.681, 3.822, 6.056], [6.807, 9.943, 8.375], [10.243, 10.254, 9.652], [5.336, 9.303, 11.932], [4.597, 8.189, 5.836], [6.177, 4.528, 7.774], [0.676, 4.201, 8.4], [3.397, 1.549, 9.673], [8.748, 3.639, 7.676], [8.982, 10.395, 5.168], [10.119, 5.149, 12.816], [6.499, 5.908, 9.964], [1.889, 9.407, 6.737], [8.011, 6.479, 7.66], [9.789, 2.274, 9.562], [7.717, 0.727, 8.852], [2.184, 4.346, 9.06], [4.516, 2.015, 8.44], [2.471, 2.901, 9.866], [9.978, 0.842, 7.385], [9.97, 1.032, 5.769], [5.452, 10.163, 7.485], [8.366, 7.775, 5.346], [1.645, 3.757, 14.13], [2.732, 6.909, 7.042], [3.218, 10.047, 13.178], [0.962, 0.732, 5.161], [2.146, 9.075, 15.328], [2.158, 0.468, 9.337], [3.566, 9.117, 14.549], [9.45, 2.54, 5.409], [2.49, 1.681, 6.899], [7.166, 7.513, 11.879], [7.912, 9.303, 5.687], [6.817, 9.053, 11.333], [6.566, 9.03, 9.68], [9.066, 6.73, 6.4], [6.479, 6.059, 11.568], [4.341, 6.862, 6.697], [4.889, 5.607, 5.792], [3.899, 9.941, 11.683], [9.337, 5.275, 5.718], [9.668, 3.86, 9.002], [7.895, 10.066, 11.813], [0.046, 7.358, 6.73], [2.362, 5.664, 9.889], [8.77, 2.808, 13.23], [7.828, 9.237, 7.32], [9.619, 9.443, 21.352], [1.753, 5.959, 18.554], [4.816, 2.561, 15.625], [0.232, 0.693, 21.073], [6.951, 7.692, 22.443], [5.799, 2.443, 22.882], [4.36, 2.441, 21.363], [2.991, 9.434, 22.825], [9.369, 9.544, 19.29], [0.547, 5.943, 22.888], [3.894, 7.676, 13.868], [5.8, 5.946, 22.882], [6.558, 0.812, 17.07], [10.157, 9.682, 14.522], [6.952, 4.193, 22.448], [2.99, 5.938, 22.836], [1.626, 9.186, 18.32], [0.233, 4.191, 21.076], [9.617, 2.443, 21.355], [2.807, 7.646, 18.773], [2.954, 0.691, 20.878], [5.48, 4.191, 21.067], [2.991, 2.433, 22.841], [4.364, 5.949, 19.259], [9.618, 5.943, 21.351], [4.163, 2.679, 19.232], [0.548, 2.44, 22.892], [9.452, 2.399, 19.237], [6.969, 2.348, 18.974], [4.056, 0.763, 17.53], [4.091, 5.159, 14.48], [5.366, 2.445, 17.641], [3.21, 3.68, 15.447], [1.656, 3.704, 16.912], [0.394, 9.67, 16.329], [5.481, 7.689, 21.057], [4.362, 5.939, 21.362], [2.957, 7.679, 20.877], [8.238, 2.447, 22.82], [8.453, 7.828, 18.593], [9.669, 8.159, 17.012], [6.552, 4.278, 17.48], [1.7, 7.688, 22.462], [1.698, 4.188, 22.468], [8.207, 4.193, 20.864], [0.56, 6.091, 15.069], [5.354, 5.991, 17.536], [8.207, 0.697, 20.863], [6.948, 0.694, 22.446], [9.06, 5.913, 19.156], [2.54, 0.49, 18.744], [8.239, 9.444, 22.813], [2.659, 4.142, 18.759], [1.589, 2.358, 19.085], [8.048, 0.588, 18.645], [2.955, 4.181, 20.884], [0.549, 9.441, 22.89], [4.364, 9.439, 21.354], [4.075, 9.415, 19.221], [1.7, 0.689, 22.464], [9.372, 0.791, 17.057], [0.235, 7.694, 21.068], [8.206, 4.05, 18.705], [5.8, 9.443, 22.876], [8.239, 5.947, 22.815], [4.215, 7.667, 17.271], [8.21, 7.691, 20.861], [7.046, 6.992, 17.326], [4.006, 4.428, 17.206], [5.478, 0.693, 21.061], [0.191, 2.346, 17.576], [5.255, 9.648, 17.372], [6.932, 9.318, 18.552], [9.742, 0.652, 12.43], [1.072, 1.861, 8.482], [9.342, 3.788, 17.075], [3.07, 9.032, 10.606], [8.134, 4.964, 14.606], [1.43, 0.852, 16.964], [0.522, 5.406, 16.835], [4.848, 9.55, 15.412], [0.285, 6.616, 10.831], [1.193, 9.106, 13.448], [3.507, 7.156, 10.016], [7.636, 2.69, 15.374], [8.789, 7.224, 14.971]]}, "structure_after_r2SCAN": {"cell_angstrom": [10.5, 10.5, 28.0], "elements": "O O O O O Si Si O Si Si Si O Si Si O O O Si O Si Si O O Si Si Si O O O O O Si O O O O O O O O Si O O O Si O O O O O O O O Si O O O Si Si O Si Si Si O Si O Si O O O O O Hf O O O Hf O Hf O O O O O O O Hf O O O Hf Hf O O O O Hf O O O O O O Hf Hf O Hf O Hf O O Hf O O Hf Hf O O Hf O Hf O Hf O Hf O Hf O O Hf O Hf O O Hf O O O O O O O Hf Hf O Sr Li O O O O Li O Sr Li Li Sr Sr", "tags": "10101100000011110010110100110001001100111010000101011100101101001011011021122222121211221221222121211111111222211122211221121112221212122121121111111111111111", "positions_angstrom": [[0.886, 9.159, 11.496], [6.463, 9.793, 5.108], [7.538, 4.934, 12.098], [7.145, 3.904, 5.488], [4.998, 6.072, 12.026], [9.347, 0.833, 8.906], [5.062, 9.721, 5.946], [4.737, 3.018, 6.032], [2.286, 0.317, 6.025], [1.471, 7.931, 7.294], [6.609, 5.971, 8.381], [3.157, 4.156, 7.762], [1.165, 5.242, 13.676], [8.799, 4.441, 13.048], [1.312, 8.275, 8.906], [2.325, 6.073, 12.749], [5.326, 6.929, 8.006], [5.747, 4.28, 6.223], [9.299, 5.004, 9.988], [3.699, 2.698, 7.221], [1.447, 9.573, 10.019], [4.145, 0.996, 10.971], [3.79, 0.089, 5.389], [3.894, 6.295, 13.241], [8.681, 3.822, 6.056], [6.807, 9.943, 8.375], [10.287, 10.28, 9.656], [5.425, 9.376, 11.912], [4.597, 8.189, 5.836], [6.177, 4.528, 7.774], [0.676, 4.201, 8.4], [3.416, 1.575, 9.668], [8.748, 3.639, 7.676], [8.982, 10.395, 5.168], [10.301, 5.168, 12.683], [6.539, 5.909, 9.949], [1.889, 9.407, 6.737], [8.011, 6.479, 7.66], [9.791, 2.286, 9.555], [7.722, 0.727, 8.844], [2.184, 4.356, 9.052], [4.516, 2.015, 8.44], [2.482, 2.92, 9.867], [9.978, 0.842, 7.385], [9.97, 1.032, 5.769], [5.452, 10.163, 7.485], [8.366, 7.775, 5.346], [1.872, 3.806, 13.943], [2.732, 6.909, 7.042], [3.275, 10.127, 13.096], [0.962, 0.732, 5.161], [2.302, 9.137, 15.255], [2.183, 0.491, 9.34], [3.698, 9.218, 14.455], [9.45, 2.54, 5.409], [2.49, 1.681, 6.899], [7.254, 7.54, 11.831], [7.912, 9.303, 5.687], [6.891, 9.076, 11.306], [6.587, 9.016, 9.664], [9.066, 6.73, 6.4], [6.582, 6.078, 11.543], [4.341, 6.862, 6.697], [4.889, 5.607, 5.792], [3.979, 9.98, 11.625], [9.337, 5.275, 5.718], [9.666, 3.867, 8.999], [7.998, 10.075, 11.738], [0.046, 7.358, 6.73], [2.377, 5.689, 9.851], [8.956, 2.844, 13.071], [7.828, 9.237, 7.32], [9.828, 9.561, 21.136], [1.987, 6.077, 18.335], [5.095, 2.687, 15.411], [0.441, 0.811, 20.857], [7.16, 7.811, 22.227], [6.008, 2.561, 22.666], [4.569, 2.559, 21.147], [3.2, 9.553, 22.609], [9.574, 9.657, 19.068], [0.756, 6.062, 22.672], [4.045, 7.791, 13.758], [6.009, 6.064, 22.666], [6.782, 0.921, 16.877], [10.3, 9.714, 14.417], [7.16, 4.312, 22.232], [3.199, 6.056, 22.62], [1.841, 9.318, 18.159], [0.442, 4.31, 20.86], [9.825, 2.562, 21.139], [3.028, 7.768, 18.557], [3.163, 0.81, 20.662], [5.688, 4.309, 20.851], [3.2, 2.552, 22.625], [4.606, 6.084, 19.022], [9.827, 6.062, 21.135], [4.352, 2.763, 19.038], [0.756, 2.559, 22.676], [9.658, 2.508, 19.023], [7.177, 2.466, 18.776], [4.282, 0.894, 17.319], [4.241, 5.327, 14.483], [5.591, 2.57, 17.466], [3.424, 3.71, 15.288], [1.868, 3.809, 16.718], [0.549, 9.776, 16.225], [5.69, 7.808, 20.841], [4.571, 6.057, 21.146], [3.166, 7.797, 20.661], [8.447, 2.565, 22.604], [8.637, 7.93, 18.413], [9.896, 8.206, 16.864], [6.769, 4.406, 17.286], [1.908, 7.807, 22.246], [1.907, 4.306, 22.252], [8.416, 4.311, 20.648], [0.74, 6.128, 14.926], [5.531, 6.097, 17.262], [8.416, 0.815, 20.647], [7.157, 0.812, 22.23], [9.268, 6.019, 18.942], [2.768, 0.631, 18.54], [8.447, 9.562, 22.597], [2.865, 4.244, 18.573], [1.784, 2.481, 18.896], [8.258, 0.699, 18.45], [3.164, 4.299, 20.668], [0.757, 9.559, 22.674], [4.573, 9.558, 21.138], [4.297, 9.534, 18.998], [1.909, 0.807, 22.248], [9.592, 0.88, 16.857], [0.444, 7.812, 20.852], [8.419, 4.168, 18.487], [6.008, 9.561, 22.66], [8.448, 6.065, 22.599], [4.416, 7.793, 17.039], [8.418, 7.809, 20.645], [7.232, 7.11, 17.115], [4.23, 4.459, 17.044], [5.686, 0.811, 20.845], [0.404, 2.456, 17.376], [5.467, 9.769, 17.181], [7.138, 9.432, 18.354], [9.877, 0.643, 12.368], [1.071, 1.884, 8.51], [9.548, 3.879, 16.866], [3.163, 9.06, 10.545], [8.341, 4.995, 14.481], [1.655, 0.968, 16.766], [0.754, 5.538, 16.709], [5.017, 9.705, 15.22], [0.313, 6.673, 10.758], [1.323, 9.106, 13.402], [3.589, 7.132, 10.047], [7.812, 2.714, 15.206], [8.99, 7.256, 14.875]]}, "run_times": ["melt and quench of 2 cells with the learned potential PET-MAD, 64 runs (158 atoms): 2,682 to 5,552 s each on 4 vCPUs (AMD EPYC, Intel Xeon).", "r²SCAN relaxation, 128 runs (158 atoms): 75 to 1,528 s each on 16 vCPUs (AMD EPYC, Intel Xeon).", "HSE06 single point, 4 runs (158 atoms): 374 to 922 s each on 16 vCPUs (AMD EPYC, Intel Xeon)."]}